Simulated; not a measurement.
{"formula": "SnS2", "space_group": "P6_3mc", "property": "point defect", "of": {"defect": "Eu on Sn's site"}, "method": {"name": "r²SCAN+rVV10 supercell at one k-point, searched from several starting structures in PBEsol, corrected for its size, and set against HSE06's band edges", "program": "VASP 6.6.1, with our DFT code for the band edges and the permittivity, and pydefect 0.10.1 for the correction", "known_error": "Levels of a 4f shell weren't checked against measurement, but in r²SCAN Eu's lay 1.1 and 2.9 eV nearer the valence band, in two crystals, than an empirical model of spectra puts them; formation energies were 0.5 eV off for Schottky and Frenkel pairs, nearly all in halides, and a like calculation of neutral oxygen vacancies was 0.8 eV off."}, "notes": ["Charges from +1 to −3 were calculated, in a supercell of 54 atoms whose images lie 11.0 Å apart. There, at one mean-value k-point, away from Γ, VASP relaxed 15 defect structures with PBEsol, and then, with r²SCAN+rVV10, the best at each charge that the defect held. A relaxation stops, often at its first step in the second functional, once it is predicted to gain under 4 meV more in the first or 8 meV in the second, and that gain is counted. One that runs out of steps may have up to 50 meV left. The size correction (after Kumagai and Oba) uses a static permittivity of 5.5 to 16.8 by axis.", "Where Eu has a partly filled d or f shell, its levels are less sure, since r²SCAN misplaces such a shell. Spin–orbit coupling is left out, though it is strong in the f shell of Eu.", "The remaining notes are on the crystal's structure and ground state.", "The gap in r²SCAN+rVV10 is typically 20 to 30% too narrow, by our tests."], "caution": "Some of these results are doubtful; see the notes after them.", "structure": {"cell": {"a": 3.661, "c": 11.943}, "sites": [["Sn", "2b", "1/3", "2/3", 0], ["S", "2a", 0, 0, 0.1227], ["S", "2b", "1/3", "2/3", 0.3774]], "relaxed_in": "r²SCAN+rVV10", "starting_structure": "a calculated one from the Materials Project"}, "values": {"host_band_gap_eV": 2.15, "stable_charges": [1, 0, -1], "transition_levels": [{"charges": "+1/0", "above_valence_band_eV": 0.35, "below_conduction_band_eV": 1.8}, {"charges": "0/-1", "above_valence_band_eV": 0.88, "below_conduction_band_eV": 1.27}], "formation_energy_with_fermi_level_at_valence_band_top_eV": {"+1": 2.0, "0": 2.35, "-1": 3.23, "-2": 5.46}, "formation_energy_with_fermi_level_in_mid_gap_eV": 2.15, "growth_for_these_energies": {"favours_the_defect": "most", "chemical_potentials_from_elements_at_0_K_eV": {"Eu": -5.39, "Sn": -1.56}, "in_equilibrium_with": ["elemental S", "solid Eu₅Sn₃S₁₂"]}, "unpaired_electrons": {"+1": 4, "0": 5, "-1": 6}, "capture_of_a_carrier": {"charge_before": 0, "captures": "electron", "zero_phonon_line_eV": 1.28, "relaxation_energy_eV": 0.2, "mean_phonon_energy_meV": null, "huang_rhys_factor": null, "classical_barrier_to_nonradiative_capture_eV": null, "emission_peak_if_radiative_eV": 1.07, "emission_width_at_300_K_eV": 0.24}}, "ground_state": {"method": "r²SCAN+rVV10", "program": "our DFT code", "energy_above_hull_meV_per_atom": 0, "magnetic_order": "none"}, "notes_on_the_results": {"notes": ["Aligned by the mean electrostatic potential, HSE06's valence-band top lies 0.39 eV below r²SCAN+rVV10's, and its conduction-band bottom 0.19 eV above r²SCAN+rVV10's, whose gap is 1.57 eV with the supercell's settings. These values leave out spin–orbit coupling, which hardly changes the ground state's gap. Unless it is said below, a deep level stays put while those edges move, so its depth changes by that edge's shift.", "At a charge of −1, with six unpaired electrons and 95% of the atoms' spin on one Eu, it has 6 S at 2.75 Å, where Sn had 6 S at 2.57 Å. At a charge of 0, with five unpaired electrons and 86% of the atoms' spin on one Eu, it has 6 S at 2.73 Å, where Sn had 6 S at 2.57 Å. At a charge of +1, with four unpaired electrons and 78% of the atoms' spin on one Eu, it has 6 S at 2.70 Å, where Sn had 6 S at 2.57 Å.", "At a charge of 0 the defect can capture an electron from the conduction-band bottom, which frees 1.28 eV. The atoms then move, by 1.1 amu^½ Å in mass-weighted distance, and give 0.20 eV to phonons, so the emission peaks at 1.07 eV. Of that relaxation, 0.13 eV is the correction for the cell's size, mostly for the ions' polarisation beyond it. The motion and its forces are only those within the cell. They relax too little within the cell for the phonons' energy to be told from noise, but by a classical estimate the band is 0.24 eV wide at half its height at 300 K. As it came, that energy is 31 meV, for a Huang–Rhys factor of 6.5, which is only for information. The two states' parabolas cross 1.4 eV up, which is the classical barrier to capture without light. Any error in HSE06's gap passes into these energies. This isn't the light of a transition within Eu's own d or f shells, which wasn't calculated. With so little relaxation the barrier can't be told from noise either. In our tests in GaN, this method's emission peaks were 0.15 to 0.9 eV too low.", "At a charge of −2, where it isn't stable, the last carriers may be the band's own, which only so small a cell holds near the defect. The level (+1/0) lies inside r²SCAN's own valence band, and would leave the gap if it moved with that edge to HSE06's. Each charge's spin was set by Hund's rule. Only the nearest neighbours are listed, so longer bonds may be left out."]}, "run_times": {"this_property": ["Our DFT code, r²SCAN single point, 2 runs (6 atoms): 9 s (98 k-points) and 13 s (400 k-points) on 4 vCPUs (Intel Xeon).", "Our DFT code, r²SCAN single point with band energies, 4 runs (6 atoms): from 7 s (192 k-points, bands at 4 k-points) to 19 s (98 k-points, bands at 64 k-points) on 4 vCPUs, summing to 45 s.", "Our DFT code, HSE06 single point with band energies (6 atoms, 98 k-points, bands at 4 k-points): 38 s on 16 vCPUs (AMD EPYC).", "Our DFT code, r²SCAN DFPT Γ-point phonons, permittivity and Born charges with their ground state (6 atoms, 192 k-points, further k-points of its own for the field's response): 18 s on 16 vCPUs (AMD EPYC).", "pydefect, finite-size charge corrections, 18 runs: 2 to 4 s each on 4 vCPUs (AMD EPYC), summing to 51 s.", "Its runs, timed or not, include those on the perfect crystal, and any on an element, but not those behind its hull of competing phases."]}}